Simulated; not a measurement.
{"formula": "Sr4Rh", "space_group": "Cmmm", "property": "electric field gradients and quadrupole couplings", "method": {"name": "r²SCAN+rVV10", "program": "dft", "known_error": "In our tests on 74 crystals, 83 quadrupole couplings of various elements lay typically 10% from the measured ones, and within 25% four times in five, though small ones can be far off."}, "notes": ["The gradients are for atoms at rest. Vzz is the tensor's principal value of largest size. A coupling is the size of eQVzz/h, for the isotope's tabulated quadrupole moment Q (Stone, IAEA, INDC(NDS)-0833, 2021). A site's number counts its element's sites in the structure's order."], "caution": "Some of these results are doubtful; see the notes after them.", "values": {"sites": {"Sr1": {"Vzz_1e21_V_per_m2": 2.72, "asymmetry": 0.98, "isotope": "87Sr", "quadrupole_coupling_size_MHz": 20.0, "highest_NQR_line_MHz": 3.06}, "Sr2": {"Vzz_1e21_V_per_m2": -2.27, "asymmetry": 0.21, "Vzz_axis": "along b (towards a neighbouring Rh)", "isotope": "87Sr", "quadrupole_coupling_size_MHz": 16.7, "highest_NQR_line_MHz": 2.78}, "Rh": {"Vzz_1e21_V_per_m2": -2.31, "asymmetry": 0.74}}}, "structure": {"cell": {"a": 8.633, "b": 11.581, "c": 4.402}, "sites": [["Sr", "4g", 0.2722, 0, 0], ["Sr", "4j", 0, 0.2513, 0.5], ["Rh", "2c", 0.5, 0, 0.5]], "relaxed_in": "r²SCAN+rVV10", "starting_structure": "a calculated one from the Open Quantum Materials Database"}, "ground_state": {"method": "r²SCAN+rVV10", "program": "dft", "energy_above_hull_meV_per_atom": 17, "magnetic_order": "none"}, "notes_on_the_results": {"notes": ["At Rh, a coarser mesh of k-points may change the gradient by up to a quarter, or by 0.04 × 10²¹ V/m² where it is small.", "Where the asymmetry is near 1, Vzz's sign and axis say little.", "The remaining notes are on the crystal's structure and ground state.", "The crystal's relaxation moved far from the starting structure.", "The crystal's relaxation began in space group P2/m with 5 atoms in the primitive cell, and ended within 0.03 Å of the higher symmetry of space group Cmmm.", "Another structure of this formula, one from OQMD in space group Cmce, lies 12 meV per atom below the crystal."]}, "run_times": {"this_property": ["r²SCAN+rVV10 single point with electric field gradients, 2 runs (5 atoms): 8 s (864 k-points) and 23 s (1,920 k-points) on 16 vCPUs (Intel Xeon)."]}}